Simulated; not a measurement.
{"formula": "LiYF4", "space_group": "I4_1/a", "property": "the optical frequencies, with the atoms that move in each", "method": {"name": "lattice dynamics at Γ, starting from the crystal as relaxed in r²SCAN+D4", "program": "our DFT code", "run_in": "r²SCAN+D4", "as_run": ["Our DFT code calculated the vibrations at Γ from displacements in r²SCAN+D4, for the relaxed crystal."], "in_general": "The harmonic frequencies at the zone centre of the primitive cell are calculated in the ground state's own method and magnetic order, for a metal or an insulator. They leave out the longitudinal shift, anharmonicity and the rest of the zone, so they can't show that a crystal is stable. Against 15 or more crystals' measurements, r²SCAN's and HSE06's highest frequency was typically 2 or 3% off, more if soft. Our DFT code gives the force constants, or VASP the forces on displaced atoms, from which our own scripts take them. The scripts impose the crystal's symmetry and the acoustic sum rule, and find the modes."}, "notes": ["Our DFT code calculated the vibrations at Γ from displacements in r²SCAN+D4, for the relaxed crystal."], "values": {"lowest_optical_vibration_at_Γ_in_cm⁻¹": 141, "highest_vibration_at_Γ_without_the_longitudinal_shift_in_cm⁻¹": 481}, "structure": {"origin_choice": 2, "cell": {"a": 5.146, "c": 10.715}, "sites": [["Li", "4a", 0, 0.25, 0.125], ["Y", "4b", 0, 0.25, 0.625], ["F", "16f", 0.1636, 0.0299, 0.794]], "relaxed_in": "r²SCAN+D4", "starting_structure": "a measured one from the Crystallography Open Database"}, "notes_on_the_results": {"notes": ["Optical vibrations at Γ in cm⁻¹, each with the element that has the largest share of its kinetic energy: 141 (×2, 89% F), 151 (×2, 65% F), 151 (100% F), 177 (60% F), 200 (×2, 56% Y), 202 (83% F), 238 (100% F), 243 (50% Y), 255 (42% F), 265 (100% F), 296 (×2, 79% F), 325 (×2, 96% F), 330 (×2, 77% F), 332 (73% F), 362 (100% F), 368 (72% F), 374 (×2, 68% F), 377 (59% F), 379 (84% F), 433 (100% F), 441 (61% Li), 451 (100% F), 458 (×2, 88% Li), 481 (×2, 68% Li). In a polar crystal these are the transverse frequencies.", "Each element's frequency in cm⁻¹, if one of its atoms moved in every primitive cell, all in step, with the other atoms held, as a root mean square over sites and directions: Li 413, Y 216 and F 304. The root mean square of all the frequencies at Γ, with the three acoustic ones as zero, is 313 cm⁻¹."]}, "run_times": {"this_calculation": ["Our DFT code, r²SCAN+D4 finite-difference Γ-point phonons with their ground state (12 atoms, 75 k-points): 2.0 min on 16 vCPUs (Intel Xeon)."]}}